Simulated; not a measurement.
{"formula": "La2Ga2Te", "space_group": "R-3m", "property": "surface energy and work function", "of": {"face": "(0 1 -1 5)", "termination": "Ga, with La at 0.11 Å beneath it as cut"}, "method": {"name": "r²SCAN+rVV10 on a slab", "program": "dft", "known_error": "In our r²SCAN tests, work functions were 0.2 eV too low on average and up to 0.7 (37 faces of 16 crystals), and five elements' mean surface energies within 21% of measurement; compounds' are untested."}, "notes": ["The surface stress is rough: in our test on one face of a metal, it went from 0.8 to 1.9 N/m with the mesh and the thickness.", "The cut breaks 13.1 La–Ga (3.14 to 3.50 Å), 4.4 La–Te (3.25 Å) and 2.2 Ga–Ga (2.57 Å) bonds per nm², for the two new faces together.", "The slab is bare and stoichiometric. A learned potential (PET-OMat) chose its cut and starting positions, from which r²SCAN+rVV10 relaxed it. A reconstruction may have been missed, and no other thickness was tried.", "The values leave out spin–orbit coupling."], "values": {"surface_energy_J_per_m2": 0.92, "work_function_eV": 3.42, "tensile_surface_stress_averaged_over_directions_N_per_m": 0.8, "outer_atoms_move_out_from_slab_middle_A": {"Ga": -0.08}}, "structure": {"cell": {"a": 4.347, "c": 25.372}, "sites": [["La", "6c", 0, 0, 0.4149], ["Ga", "6c", 0, 0, 0.1776], ["Te", "3a", 0, 0, 0]], "relaxed_in": "r²SCAN+rVV10", "starting_structure": "a guess, made by putting other elements into another crystal's structure, and relaxing or resizing it with learned potentials", "slab": {"atoms": 25, "thickness_A": 15.1, "surface_cell": {"a": 4.35, "b": 10.75, "gamma": 78.3}}}, "ground_state": {"method": "r²SCAN+rVV10", "program": "dft", "energy_above_hull_meV_per_atom": 0, "magnetic_order": "none"}, "run_times": {"this_property": ["The learned potential PET-OMat, first guess at the structure, which DFT may not use (5 atoms): 14 s on 4 vCPUs (AMD EPYC).", "The learned potential PET-OMat, screening and relaxations of candidate slabs, 3 runs (at most 112 atoms): from 15 s (1 face) to 1.7 min (14 faces) on 16 vCPUs (AMD EPYC), summing to 2.5 min.", "r²SCAN+rVV10 relaxation in a fixed cell, 3 runs (cell with vacuum): from 50 s (20 atoms, 45 k-points, 5 steps) to 2.3 min (25 atoms, 36 k-points, 6 steps) on 16 vCPUs (Intel Xeon), summing to 4.3 min.", "r²SCAN+rVV10 single point, 6 runs: from 34 s (5 atoms, 1,638 k-points) to 2.5 min (25 atoms, 78 k-points, cell with vacuum) on 16 vCPUs (Intel Xeon), summing to 7.5 min.", "Together these used 3.8 vCPU-hours.", "These runs were for 3 cuts of its faces together."]}}